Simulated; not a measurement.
{"formula": "C8H12Br4", "space_group": "P2_1/c", "property": "orbital make-up of the electronic states", "method": {"name": "r²SCAN+rVV10, with Löwdin's projections of the states", "program": "our DFT code", "known_error": "In our tests on 61 crystals, our DFT code and VASP agreed within 0.05 eV on a centre and 1 point on a share nine times in ten, but another choice of orbitals often changes a share by 10 to 60% of itself, and typically moves a centre by 0.1 eV, or by 0.3 for an early metal's d and 0.7 for a metal's p."}, "notes": ["Our DFT code projects the states on free atoms' orbitals, made orthogonal by Löwdin's method, and our own script averages over energy, so counts and shares are approximate.", "A shell's centre is the mean energy of the middle 80% of its filled states, over all its element's atoms, and its marks are the means around their 10% and 90% points. Its count includes its share of the bonds, so a formally empty shell has one too.", "Energies are from the valence-band top, and states are counted down to −12 eV, or −17 for C 2p and Br 4p. A shell may have gaps between its marks, so its centre is a mean and needn't be a level. Weight in a distant band can pull a mark far out, and the centre too.", "The shares of the highest filled and the lowest empty state are means over any states that are degenerate with them. Those within 0.3 eV can differ, since a flatter band nearby can outweigh that state.", "The rest of the states lies in shells that aren't named, such as most elements' outer s, or in no orbital, as between the atoms.", "These states are calculated without spin–orbit coupling, which would split Br 4p.", "The remaining notes are on the crystal's structure and ground state.", "In a crystal of molecules, the gap in r²SCAN+rVV10 was typically 35 to 45% narrower than by G₀W₀ in our tests."], "values": {"filled_shells": {"C 2p": {"electrons_per_atom": 3.1, "centre_eV": null, "lower_mark_eV": null, "upper_mark_eV": -1.4}, "H 1s": {"electrons_per_atom": 0.7, "centre_eV": -5.08, "lower_mark_eV": -9.9, "upper_mark_eV": -1.4}, "Br 4p": {"electrons_per_atom": 5.2, "centre_eV": -1.37, "lower_mark_eV": -4.3, "upper_mark_eV": -0.3}}, "shares_within_0.3_eV_of_the_valence_band_top_percent": {"Br 4p": 79, "C 2p": 15, "H 1s": 4, "the rest": 1}, "shares_within_0.3_eV_of_the_conduction_band_bottom_percent": {"C 2p": 36, "Br 4p": 32, "H 1s": 6, "the rest": 27}, "shares_of_the_highest_filled_state_percent": {"Br 4p": 72, "C 2p": 21, "H 1s": 5, "the rest": 2}, "shares_of_the_lowest_empty_state_percent": {"C 2p": 33, "Br 4p": 28, "H 1s": 9, "the rest": 29}}, "structure": {"cell": {"a": 7.294, "b": 9.596, "c": 9.121, "beta": 118.08}, "sites": [["C", "4e", 0.0133, 0.0689, 0.409], ["C", "4e", 0.0565, 0.0326, 0.2683], ["C", "4e", 0.1708, 0.0037, 0.5779], ["C", "4e", 0.2982, 0.1058, 0.7122], ["H", "4e", 0.0052, 0.182, 0.418], ["H", "4e", 0.0532, 0.5785, 0.7431], ["H", "4e", 0.2045, 0.075, 0.2868], ["H", "4e", 0.2046, 0.1822, 0.7354], ["H", "4e", 0.2731, 0.5729, 0.0648], ["H", "4e", 0.4072, 0.0561, 0.8278], ["Br", "4e", 0.1542, 0.6163, 0.4419], ["Br", "4e", 0.4729, 0.2185, 0.6447]], "relaxed_in": "r²SCAN+rVV10", "starting_structure": "a measured one from the Crystallography Open Database"}, "ground_state": {"method": "r²SCAN+rVV10", "program": "our DFT code", "energy_above_hull_meV_per_atom": 98, "magnetic_order": "none"}, "notes_on_the_results": {"notes": ["Part of C 2p lies far down, among the s bands, which pull its lower mark down to −10.7 eV, and can pull its centre too, which comes out at −4.74 eV, so neither is given as a value."]}, "run_times": {"this_property": ["Our DFT code, r²SCAN+rVV10 single point with density of states (48 atoms, 36 k-points, 336-point k-mesh for the density of states): 66 s on 16 vCPUs (AMD EPYC)."]}}